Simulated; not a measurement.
{"formula": "Mo2N3", "space_group": "Cm", "property": "electric field gradients and quadrupole couplings", "method": {"name": "r²SCAN", "program": "dft", "known_error": "In our tests on 74 crystals, 83 quadrupole couplings of various elements lay typically 10% from the measured ones, and within 25% four times in five, though small ones can be far off."}, "notes": ["The gradients are for atoms at rest. Vzz is the tensor's principal value of largest size. A coupling is the size of eQVzz/h, for the isotope's tabulated quadrupole moment Q (Stone, IAEA, INDC(NDS)-0833, 2021). A site's number counts its element's sites in the structure's order."], "caution": "Some of these results are doubtful; see the notes after them.", "structure": {"cell": {"a": 4.99, "b": 8.587, "c": 5.315, "beta": 108.44}, "sites": [["Mo", "2a", 0, 0, 0], ["Mo", "2a", 0.1849, 0, 0.5384], ["Mo", "4b", 0.0131, 0.3317, 0.0215], ["N", "2a", 0.5833, 0, 0.7653], ["N", "2a", 0.7721, 0, 0.2652], ["N", "4b", 0.0977, 0.1664, 0.7628], ["N", "4b", 0.2533, 0.1587, 0.263]], "relaxed_in": "r²SCAN", "starting_structure": "a guess, made by putting other elements into another crystal's structure, and relaxing or resizing it with learned potentials"}, "values": {"sites": {"Mo1": {"Vzz_1e21_V_per_m2": 3.92, "asymmetry": 0.81, "isotope": "95Mo", "quadrupole_coupling_size_MHz": 2.09, "highest_NQR_line_MHz": 0.569}, "Mo2": {"Vzz_1e21_V_per_m2": -1.96, "asymmetry": 0.13, "isotope": "95Mo", "quadrupole_coupling_size_MHz": 1.04, "highest_NQR_line_MHz": 0.312}, "Mo3": {"Vzz_1e21_V_per_m2": 2.81, "asymmetry": 0.43, "isotope": "95Mo", "quadrupole_coupling_size_MHz": 1.49, "highest_NQR_line_MHz": 0.433}, "N1": {"Vzz_1e21_V_per_m2": -1.96, "asymmetry": 0.73, "Vzz_axis": "towards a neighbouring Mo", "isotope": "14N", "quadrupole_coupling_size_MHz": 0.969, "highest_NQR_line_MHz": 0.905}, "N2": {"Vzz_1e21_V_per_m2": 1.93, "asymmetry": 0.51, "Vzz_axis": "at 27° to its shortest bond (to Mo)", "isotope": "14N", "quadrupole_coupling_size_MHz": 0.953, "highest_NQR_line_MHz": 0.837}, "N3": {"Vzz_1e21_V_per_m2": -1.59, "asymmetry": 0.68, "Vzz_axis": "at 16° to its shortest bond (to Mo)", "isotope": "14N", "quadrupole_coupling_size_MHz": 0.788, "highest_NQR_line_MHz": 0.725}, "N4": {"Vzz_1e21_V_per_m2": 2.22, "asymmetry": 0.18, "Vzz_axis": "at 26° to its shortest bond (to Mo)", "isotope": "14N", "quadrupole_coupling_size_MHz": 1.1, "highest_NQR_line_MHz": 0.87}}}, "ground_state": {"method": "r²SCAN", "program": "dft", "energy_above_hull_meV_per_atom": 24, "magnetic_order": "none"}, "notes_on_the_results": {"notes": ["By Löwdin's projections, N1's p orbital along the axis of Vzz holds 1.38 electrons, and the two across it 1.30 each on average; N2's p orbital along the axis of Vzz holds 1.29 electrons, and the two across it 1.38 each on average; N4's p orbital along the axis of Vzz holds 1.28 electrons, and the two across it 1.38 each on average. These counts move charge from anions to cations, so they compare only between sites with like neighbours, and to about 0.03 electron. In our tests an imbalance of under 0.2 electron followed the gradient poorly.", "At Mo1, Mo2 and Mo3, a coarser mesh of k-points may change the gradient by up to a quarter, or by 0.04 × 10²¹ V/m² where it is small.", "Where the asymmetry is near 1, Vzz's sign and axis say little.", "The remaining notes are on the crystal's structure and ground state.", "The ground state's bands, in r²SCAN, touch or overlap only slightly, and that functional can close a real gap."]}, "run_times": {"this_property": ["r²SCAN single point with electric field gradients, 2 runs (10 atoms): 22 s (1,859 k-points) and 38 s (4,046 k-points) on 16 vCPUs (AMD EPYC).", "r²SCAN single point (10 atoms, 768 k-points): 19 s on 16 vCPUs (AMD EPYC).", "Together these used 21 vCPU-minutes."]}}